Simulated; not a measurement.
{"material": "amorphous Si₅₅Al₃₄Mg₁₁ oxide", "family": "silicate glasses and oxynitrides", "design": {"base": "Si", "second": "Al", "second_percent": 34, "third": "Mg", "third_percent": 11, "fourth": null, "fourth_percent": 0, "nitrogen": 0}, "nominal_atomic_percent": {"Al": 12.5, "Mg": 4.04, "O": 63.24, "Si": 20.22}, "method": "One cell of this glass, which learned potentials quenched from the melt and DFT then relaxed. One cell's values scatter about the glass's. Springs kept the hot anions from pairing. So fast a quench leaves more disorder than a real glass has, and the composition may really crystallise or unmix. VASP then calculated the cells in r²SCAN+rVV10 at one k-point, without spin. A cell counts as relaxed if no force is over 0.15 eV/Å. A learned potential proposes how the ions follow a strain or a field, and directions in which it slides are pinned. That can leave one cell's modulus a fifth too high. The moduli are Voigt's averages, an upper bound. Neighbours are counted within 1.32 times the cation's usual distance to its three nearest anions, and their means are over the cations. The mean bond length averages each kind of bond's median. The formation energy is from the elements' crystals and molecules, whose runs had their own cutoff and k-meshes, with no correction. The electrons' responses are plain r²SCAN's. The spectrum is of independent electrons on a finer mesh, with the empty bands raised by HSE06's shift. Tauc's line is fitted where α is 30,000 to 200,000 per cm, and no gap is given where it ends well below the cells' lowest transitions. The index is at 633 nm, from ε∞ in a finite field, with that spectrum's dispersion.", "check_against_measurements": {"summary": "Against measurements on dense films and bulk glasses of oxides and oxynitrides, this method's mean error, and its root-mean-square error in a change, were: density 1% low and 5% (45 cases); Young's modulus 18% low and 21% (29 cases); index 1% high and 3% (34 cases); dielectric constant κ 3% low and 37% (76 cases); Tauc gap 13% low and 23% (31 cases, and 1 with no value). Over amorphous materials of all sorts, they were 1% high and 2% for 50 bond lengths, and 1% high and 13% for 53 coordination numbers. No formation energy or thermal conductivity was compared.", "properties": {"density": {"bar": "met", "least_change_taken_as_resolved": "12%"}, "Young's modulus": {"bar": "missed, with an error in a change of 21% (23% among films), against a bar of 11% and 64% for predicting no change", "least_change_taken_as_resolved": "26%"}, "refractive index": {"bar": "missed, with an error in a change of 4.1% among films, against a bar of 3.5% and 19% for predicting no change", "least_change_taken_as_resolved": "7%"}, "dielectric constant κ": {"bar": "missed, with an error in a change of 37% (45% among films), against a bar of 15% and 90% for predicting no change", "least_change_taken_as_resolved": "57%"}, "Tauc gap": {"bar": "missed, with an error in a change of 23%, against a bar of 9% and 39% for predicting no change", "least_change_taken_as_resolved": "26%"}, "mean bond length": {"bar": "missed, with an error in a change of 2.7% among films, against a bar of 2% and 22% for predicting no change", "least_change_taken_as_resolved": "4%"}, "mean coordination number": {"bar": "missed, with an error in a change of 13% (15% among films), against a bar of 10% and 69% for predicting no change", "least_change_taken_as_resolved": "17%"}}}, "atoms_in_the_cell": {"Al": 12, "Mg": 4, "O": 62, "Si": 20}, "density_g_per_cm3": 2.675, "youngs_modulus_gpa": 85.313, "mean_coordination": 4.194, "mean_bond_length_angstrom": 1.734, "formation_energy_ev_per_atom": -3.025, "static_dielectric_constant": 5.776, "refractive_index": 1.567, "tauc_gap_ev": 6.421, "bulk_modulus_gpa": 59.971, "shear_modulus_gpa": 33.777, "electronic_dielectric_constant": 2.425, "hse06_gap_between_levels_at_gamma_ev": 5.22, "failures": [], "structure_from_the_learned_potential": {"cubic_cell_side_angstrom": 10.711, "positions_angstrom": {"Al": [[6.193, 8.114, 6.063], [9.705, 2.084, 9.347], [3.001, 1.915, 5.784], [1.079, 10.162, 8.955], [8.416, 6.038, 7.65], [10.66, 3.959, 0.793], [2.733, 8.319, 10.21], [3.493, 0.007, 1.645], [0.604, 0.574, 3.52], [3.331, 5.638, 2.88], [5.408, 0.352, 6.861], [2.247, 10.204, 6.165]], "Mg": [[0.191, 6.69, 9.125], [0.199, 1.589, 6.318], [8.538, 1.508, 1.199], [3.092, 3.438, 1.164]], "O": [[10.548, 2.084, 4.371], [5.865, 0.29, 5.191], [10.21, 0.948, 1.989], [8.838, 8.576, 3.052], [7.212, 8.856, 4.907], [6.232, 3.139, 9.797], [10.336, 7.409, 5.015], [7.549, 6.24, 3.342], [4.668, 0.462, 2.782], [4.968, 5.023, 8.353], [6.779, 1.273, 7.477], [2.94, 2.226, 8.897], [0.135, 7.087, 2.555], [1.776, 0.336, 1.966], [0.329, 9.61, 3.859], [4.855, 7.266, 5.567], [2.817, 10.295, 9.552], [1.774, 2.793, 6.695], [0.973, 10.662, 7.294], [3.615, 1.42, 0.549], [2.6, 8.601, 5.836], [3.53, 7.047, 9.346], [8.886, 6.754, 9.26], [2.762, 6.402, 4.312], [8.229, 7.162, 1.053], [6.649, 5.727, 10.224], [7.295, 7.463, 7.344], [6.279, 8.432, 2.259], [3.994, 9.138, 0.96], [6.938, 8.386, 9.803], [1.098, 8.463, 9.265], [10.221, 3.996, 2.454], [6.116, 2.611, 3.223], [8.399, 3.729, 4.197], [7.401, 0.346, 3.129], [2.319, 4.846, 8.407], [3.986, 4.002, 2.973], [0.227, 5.636, 0.194], [8.487, 0.346, 5.614], [6.01, 4.692, 4.726], [1.916, 7.642, 0.869], [9.383, 2.971, 0.129], [1.925, 5.187, 1.962], [8.342, 9.869, 7.985], [7.578, 4.586, 8.053], [6.521, 1.36, 0.995], [1.259, 2.693, 0.854], [5.821, 9.364, 7.42], [0.385, 3.127, 8.885], [0.288, 0.632, 10.137], [3.717, 4.619, 10.601], [3.652, 0.534, 6.758], [4.458, 6.611, 1.996], [10.701, 4.672, 4.981], [4.321, 2.798, 5.258], [8.392, 5.759, 5.718], [1.919, 0.76, 4.885], [9.443, 1.589, 7.641], [8.079, 1.134, 9.848], [3.896, 8.675, 3.529], [5.236, 0.745, 9.386], [10.223, 6.063, 7.284]], "Si": [[1.845, 3.298, 8.264], [7.541, 5.077, 4.449], [3.641, 1.021, 9.693], [7.662, 6.969, 10.301], [10.013, 3.58, 3.95], [3.494, 7.721, 4.84], [10.325, 8.211, 3.591], [7.274, 10.445, 4.669], [1.055, 6.437, 1.4], [6.53, 1.59, 10.02], [0.731, 1.161, 0.946], [5.085, 3.519, 4.074], [6.067, 1.149, 2.577], [7.14, 8.834, 8.282], [10.095, 5.986, 5.676], [6.345, 4.589, 9.08], [7.664, 7.619, 2.495], [8.221, 0.621, 7.214], [3.653, 5.438, 9.26], [4.665, 8.169, 2.174]]}}, "structure_relaxed_by_dft": {"cubic_cell_side_angstrom": 10.703, "positions_angstrom": {"Al": [[6.19, 8.102, 6.066], [9.699, 2.086, 9.337], [2.994, 1.911, 5.781], [1.073, 10.151, 8.951], [8.412, 6.034, 7.644], [10.654, 3.964, 0.786], [2.733, 8.317, 10.21], [3.49, 0.014, 1.637], [0.601, 0.576, 3.515], [3.325, 5.623, 2.879], [5.395, 0.352, 6.847], [2.235, 10.188, 6.153]], "Mg": [[0.191, 6.691, 9.111], [0.195, 1.579, 6.308], [8.528, 1.505, 1.197], [3.097, 3.436, 1.159]], "O": [[10.539, 2.08, 4.363], [5.86, 0.269, 5.182], [10.2, 0.951, 1.989], [8.836, 8.585, 3.049], [7.216, 8.832, 4.908], [6.218, 3.134, 9.793], [10.323, 7.408, 5.016], [7.552, 6.243, 3.346], [4.662, 0.45, 2.781], [4.972, 5.022, 8.338], [6.766, 1.279, 7.454], [2.945, 2.239, 8.882], [0.131, 7.081, 2.559], [1.777, 0.342, 1.957], [0.339, 9.606, 3.864], [4.853, 7.256, 5.562], [2.805, 10.303, 9.56], [1.766, 2.787, 6.686], [0.967, 10.645, 7.288], [3.625, 1.435, 0.553], [2.585, 8.58, 5.84], [3.539, 7.055, 9.335], [8.88, 6.76, 9.252], [2.755, 6.374, 4.318], [8.22, 7.164, 1.058], [6.648, 5.72, 10.223], [7.294, 7.457, 7.343], [6.268, 8.433, 2.271], [3.991, 9.133, 0.959], [6.925, 8.383, 9.804], [1.101, 8.456, 9.27], [10.224, 4.0, 2.45], [6.12, 2.599, 3.222], [8.393, 3.728, 4.19], [7.401, 0.334, 3.122], [2.324, 4.856, 8.376], [3.986, 3.989, 2.965], [0.222, 5.641, 0.188], [8.488, 0.342, 5.603], [6.005, 4.689, 4.716], [1.92, 7.646, 0.881], [9.381, 2.963, 0.133], [1.923, 5.18, 1.953], [8.332, 9.869, 7.981], [7.588, 4.575, 8.057], [6.512, 1.346, 0.992], [1.261, 2.696, 0.85], [5.816, 9.36, 7.413], [0.387, 3.136, 8.884], [0.28, 0.634, 10.122], [3.708, 4.617, 10.58], [3.641, 0.523, 6.748], [4.454, 6.601, 2.006], [10.695, 4.664, 4.98], [4.322, 2.783, 5.255], [8.388, 5.752, 5.722], [1.913, 0.761, 4.881], [9.437, 1.595, 7.632], [8.074, 1.136, 9.836], [3.872, 8.658, 3.531], [5.229, 0.742, 9.372], [10.22, 6.058, 7.284]], "Si": [[1.843, 3.308, 8.249], [7.537, 5.077, 4.449], [3.64, 1.035, 9.686], [7.657, 6.968, 10.297], [10.007, 3.577, 3.942], [3.481, 7.699, 4.845], [10.32, 8.21, 3.592], [7.275, 10.422, 4.661], [1.051, 6.436, 1.4], [6.524, 1.586, 10.014], [0.725, 1.166, 0.94], [5.085, 3.508, 4.069], [6.064, 1.137, 2.575], [7.134, 8.83, 8.281], [10.096, 5.982, 5.676], [6.344, 4.582, 9.075], [7.659, 7.624, 2.501], [8.212, 0.629, 7.203], [3.652, 5.443, 9.239], [4.655, 8.162, 2.177]]}}, "run_times": ["melt and quench on the learned potential PET-MAD-S 1.6 (with VASP's single points, to correct its pressure), 6 runs (98 to 103 atoms): 3,724 to 5,582 s each on 4 vCPUs (AMD EPYC, Intel Xeon).", "r²SCAN+rVV10 relaxation in VASP, 6 runs (98 to 103 atoms): 219 to 422 s each on 16 vCPUs (AMD EPYC, Intel Xeon).", "r²SCAN response to a field in VASP, 4 runs (98 to 103 atoms): 1,056 to 1,405 s each on 16 vCPUs (AMD EPYC).", "r²SCAN+rVV10 force constants in VASP, 4 runs (98 to 103 atoms): 372 to 753 s each on 16 vCPUs (AMD EPYC, Intel Xeon).", "r²SCAN+rVV10 elastic constants in VASP, 6 runs (98 to 103 atoms): 585 to 1,108 s each on 16 vCPUs (AMD EPYC, Intel Xeon).", "HSE06 levels in VASP, 4 runs (98 to 103 atoms): 135 to 177 s each on 16 vCPUs (AMD EPYC).", "r²SCAN optical spectrum in VASP, 4 runs (98 to 103 atoms): 294 to 522 s each on 16 vCPUs (AMD EPYC, Intel Xeon).", "r²SCAN response to a field in VASP (again, by damped steps, as the Born charges had missed their sum rule) (98 atoms): 873 s on 16 vCPUs (Intel Xeon)."]}